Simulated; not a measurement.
{"formula": "AgMoAsO6", "space_group": "P-31c", "property": "effective masses", "method": {"name": "r²SCAN without spin–orbit coupling or phonons, as the bare bands' conductivity masses, averaged over each edge's carriers at 300 K", "program": "The DFT code and BoltzTraP2 26.3.1", "known_error": "Our tests don't cover masses that fail their checks, or that are from a gap under 0.1 eV."}, "notes": ["Carrier masses, by BoltzTraP2 on the DFT code's bands in r²SCAN without spin–orbit coupling, whose gap is 0.09 eV. They are averaged over the carriers in all of a band edge's valleys at 300 K, with one relaxation time. The figures in these notes are only a guide, and aren't given as values.", "The remaining notes are on the crystal's structure and ground state.", "r²SCAN puts Cu's and Ag's filled d levels too high, so such a compound's gap is typically 0.8 to 1.5 eV too narrow, and can close."], "caution": "Some of these results are doubtful; see the notes after them.", "values": {"electron_mass_mₑ": null, "hole_mass_mₑ": null}, "structure": {"cell": {"a": 5.046, "c": 10.106}, "sites": [["Ag", "2b", 0, 0, 0], ["Mo", "2c", "1/3", "2/3", 0.25], ["As", "2d", "2/3", "1/3", 0.25], ["O", "12i", 0.0126, 0.3906, 0.6471]], "relaxed_in": "r²SCAN", "starting_structure": "a calculated one from the Alexandria database"}, "ground_state": {"method": "r²SCAN", "program": "dft", "energy_above_hull_meV_per_atom": 99, "magnetic_order": "none"}, "notes_on_the_results": {"notes": ["Electrons, whose edge lies at Γ: 0.51 mₑ in the ab plane and 3.91 along c, with a harmonic mean of 0.72. Their density-of-states mass, with all bands and valleys, is 0.92 mₑ. At the edge's own wavevector, the next band lies 0.19 eV higher. Among the states within 0.1 eV of the edge, that vertical distance falls to zero.", "Holes, whose edge lies at M: 1.89 mₑ in the ab plane and 1.19 along c, with a harmonic mean of 1.58. Their density-of-states mass, with all bands and valleys, is 3.27 mₑ. At the edge's own wavevector, the next band lies 0.51 eV lower. Among the states within 0.1 eV of the edge, that vertical distance falls to about 0.19 eV.", "With a gap under 0.1 eV the masses are unsure, since a slight error in the levels could close it, or change a light mass greatly.", "The remaining notes are on the crystal's structure and ground state.", "Another structure of this formula, one from the Materials Project in space group P2_12_12_1, lies 99 meV per atom below the crystal."]}, "run_times": {"this_property": ["r²SCAN single point with band energies, 5 runs (18 atoms, 256 k-points): from 6 s (bands at 35 k-points) to 35 s (bands at 320 k-points) on 16 vCPUs, summing to 1.9 min.", "BoltzTraP2, band interpolation and Boltzmann transport (18 atoms, 5 bands, 471 irreducible k-points): 5 s on 4 vCPUs (AMD EPYC).", "Together these used 30 vCPU-minutes."]}}